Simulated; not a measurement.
{"formula": "SrAu2Si2", "space_group": "I4/mmm", "property": "dilute substitutional solute", "of": {"solute": "Ga"}, "method": {"name": "r²SCAN supercell, relaxed in a fixed cell and corrected for its strain", "program": "dft", "known_error": "In pure non-magnetic metals, plain r²SCAN missed 22 measured heats of solution by 0.13 eV on average and up to 0.5, 32 changes of volume by 0.6 Å³ and up to 3.8, with transition metals' the worst, and 18 bindings with a vacancy by 0.07 eV and up to 0.2, and all three heats at saturation were 0.3 to 0.7 eV too high; no compound was checked."}, "notes": ["One atom of Ga took the place of one of Si or Au or Sr in a supercell of 50 atoms that repeats every 9.9 Å, and the atoms were relaxed in the fixed cell. Each of three unlike sites was calculated.", "The values leave out spin–orbit coupling."], "caution": "The crystal's structure or ground state is in some doubt; see the notes after the results.", "values": {"replaces": "Si", "heat_of_solution_from_its_element_eV": -0.19, "chemical_potential_of_the_replaced_atom_for_that_heat_from_its_element_eV": 0.0, "heat_of_solution_at_saturation_eV": 0.08, "change_of_volume_Å3_per_solute_atom": 4.1}, "structure": {"cell": {"a": 4.429, "c": 10.126}, "sites": [["Sr", "2a", 0, 0, 0], ["Au", "4d", 0, 0.5, 0.25], ["Si", "4e", 0, 0, 0.3829]], "relaxed_in": "r²SCAN", "starting_structure": "a calculated one from the Materials Project"}, "ground_state": {"method": "r²SCAN", "program": "dft", "energy_above_hull_meV_per_atom": 7, "magnetic_order": "none"}, "notes_on_the_results": {"notes": ["Its heat of solution on Si is −0.19 eV, counted from α-Ga (space group Cmce), so dissolving it gives off heat. That is for the growth of the host that favours the solute most, with a chemical potential, counted from the element at 0 K, of 0.00 eV for Si, in equilibrium with elemental Si. The heat would be 0.02 eV on Au and 2.02 eV on Sr, in the growth that favours each. At saturation the heat on Si is 0.08 eV, with chemical potentials, counted from the elements at 0 K, of −0.28 eV for Ga and 0.00 eV for Si, in equilibrium with elemental Si, solid SrAu₃Si (structure by analogy), solid Sr₂AuSi₃ from OQMD and solid SrAu₂Ga₂ from the Materials Project. That heat depends on how stable solid SrAu₃Si and solid Sr₂AuSi₃ really are, for which only a predicted structure was used. The higher the heat at saturation, the less dissolves.", "With the Ga on Si, relaxing moves the nearest atoms: 1 Si by 0.06 Å outwards; 4 Au by 0.09 Å outwards. The Ga ends 0.05 Å off the site, and as nearest neighbours has 1 Si at 2.48 Å and 4 Au at 2.65 Å. By the cell's stress and the host's bulk modulus, each atom of Ga would swell the crystal by 4.1 Å³, or 21% of a mean atom's volume. This state has no moments, and no run started with one on the solute.", "On Au the Ga would change the volume by +0.0 Å³, and has 4 Si at 2.61 Å and 2 Au at 3.11 Å. On Sr it would change the volume by −3.6 Å³, and has 8 Au at 3.31 to 3.34 Å and 10 Si at 3.33 to 3.90 Å.", "No site between the atoms was calculated. Each cell was relaxed again after the Ga had been pushed 0.3 Å off its place, so that no symmetry could hold it. That gained no more than 0.02 eV. A lower form may still have been missed. Zero-point motion and the entropy of vibrations are left out.", "The remaining notes are on the crystal's structure and ground state.", "Learned potentials relaxed some other structures of this formula and put them higher, and DFT didn't calculate them, so one may still be lower."]}, "run_times": {"this_property": ["Choice of a supercell: 3 s on 16 vCPUs (AMD EPYC).", "r²SCAN single point, 6 runs: from 23 s (5 atoms, 1,500 k-points) to 3.5 min (50 atoms, 150 k-points) on 16 vCPUs (AMD EPYC), summing to 9.8 min.", "r²SCAN relaxation in a fixed cell, 9 runs (50 atoms, 18 k-points): from 23 s (4 steps) to 58 s (5 steps) on 16 vCPUs (AMD EPYC), summing to 6.3 min.", "Together these used 4.3 vCPU-hours.", "Its runs, timed or not, include those on the perfect crystal, but not any shared ones behind its elements' energies and its competing phases."]}}